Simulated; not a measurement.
{"material": "amorphous Si₆₆B₃₄ oxynitride with 13% N", "nominal_atomic_percent": {"B": 12.51, "N": 8.22, "O": 54.99, "Si": 24.28}, "how_its_cells_were_made": "The learned potential PET-MAD-S 1.6 cooled 6 melts of about 100 atoms (starting temperature 4100 to 4500 K) at 110 to 120 K/ps, with its pressure corrected to DFT's, to 45% of their starting temperature, and then to 300 K in a few ps. VASP, in r²SCAN+rVV10 without spin, then relaxed each glass's atoms and volume at 0 K. Springs kept the hot anions from pairing. So fast a quench leaves more disorder than a real glass has, and the composition may really crystallise or unmix.", "caution": "Some of these results are doubtful; see the notes after them.", "cells": 6, "density": {"method": "The volume that VASP's r²SCAN+rVV10 gave after the learned potential's quench.", "known_error": "It was 4% from the measured density (root mean square) in 45 oxide glasses and dense films.", "caution": "Some of these results are doubtful; see the notes after them.", "g_per_cm3": 2.15, "notes_on_the_results": {"caution": ["In cell 5, 12% of the volume lies over 2.2 Å from any atom, where another cell of this glass has 4%. Such holes can put the density, the conductivity and the dielectric constants far under a dense film's."]}}, "thermal_conductivity": {"method": "Calculated by the harmonic theory of Allen and Feldman, in r²SCAN+rVV10 without spin, by our plane-wave PAW DFT code. That relaxed each cell's atoms again at its volume, to 0.003 eV/Å, and found its force constants by perturbation theory, at 500 eV and Γ. They were interpolated to 4×4×4 wavevectors, with the long-ranged forces of the Born charges. A mode's diffusivity sums its couplings to the others by the heat flux, and we gave that sum's delta function a Gaussian's standard deviation of 1.7 to 1.8 meV, which is four spacings of the lower half of the modes. The modes have Bose–Einstein statistics, and the structure is frozen at every temperature. Anharmonicity, the long free paths of sound waves, any electrons' heat and a film's interfaces are left out.", "known_error": "It usually reads low, and it failed its check on films. For about 55 bulk oxide glasses at room temperature, it gave a median 0.8 of the measured value, and 0.65 to 1.1 for eight in ten. About a quarter of those were measured as diffusivities, which we multiplied by our own heat capacities. For 19 oxide and nitride films the median was 0.8 too, but that range was 0.5 to 1.6, and it predicted the changes between one laboratory's films no better than assuming none. In–Zn and In–Ga–Zn oxides read 0.45 to 0.75, and no oxide of Hf or Zr could be checked. Other temperatures are nearly unchecked, and the cold values can be much lower still, as Si₃N₄'s was at 100 K.", "numerical_tests": "In tests on three to fourteen oxide cells each, other k-points, a higher cutoff or HSE06 moved the value at 300 K by under 2%. Twice the atoms moved Al₂O₃'s by 2%, and SiO₂'s by −1 ± 8%. VASP's force constants, with our own sum, agreed within 3% in two cells.", "cautions": ["Some of these results are doubtful; see the notes after them."], "at_300_k_w_per_m_k": 0.814, "its_standard_error_over_the_cells": 0.02, "by_cell_at_300_k_w_per_m_k": {"1": 0.789, "2": 0.744, "3": 0.897, "4": 0.84, "5": 0.786, "6": 0.825}, "thermal_diffusivity_at_300_k_mm2_per_s": 0.497, "by_temperature_w_per_m_k": {"100 K": 0.382, "150 K": 0.543, "200 K": 0.66, "250 K": 0.747, "300 K": 0.814, "400 K": 0.908, "500 K": 0.969, "600 K": 1.01}, "notes_on_the_results": {"cautions": ["In cell 3, some interpolated modes away from Γ are imaginary, and are left out.", "In cell 3, halving or doubling the Gaussian changes the value at 100 K by 19%."]}}, "minimum_thermal_conductivity": {"method": "Cahill and Pohl's formula, for comparison, with the speeds of sound from Voigt's averages of VASP's r²SCAN+rVV10 elastic constants. For those a learned potential proposed how the ions follow a strain.", "known_error": "For about 75 oxides and nitrides, the value at 300 K was a median 1.0 times the measured one, and 0.7 to 1.6 for eight in ten. Such cells' Young's moduli average about a fifth under the measured ones, so the speeds are probably a tenth low.", "longitudinal_and_transverse_speeds_km_per_s": [6.01, 3.48], "at_300_k_w_per_m_k": 1.1, "at_high_temperature_w_per_m_k": 1.2}, "thermodynamics": {"method": "Our harmonic sums over the same r²SCAN+rVV10 modes of our DFT code, at constant volume.", "known_error": "They weren't checked against measurements. They leave out anharmonicity, expansion, the glass transition and the configurational entropy.", "heat_capacity_j_per_g_k": {"100 K": 0.259, "150 K": 0.412, "200 K": 0.546, "250 K": 0.663, "300 K": 0.763, "400 K": 0.922, "500 K": 1.03, "600 K": 1.11}, "vibrational_entropy_at_300_k_j_per_k_and_mole_of_atoms": 12.8, "zero_point_energy_mev_per_atom": 114.0}, "vibrations": {"method": "Our sums over the same harmonic r²SCAN+rVV10 modes and Allen–Feldman diffusivities of our DFT code, with the cells pooled. A participation ratio is 1 where all atoms share a mode's energy equally.", "known_error": "They weren't checked against measurements. In four cells of various glasses, VASP's wavenumbers agreed within about 5 cm⁻¹ (root mean square). So small a cell describes the lowest band poorly, and overstates a localised mode's participation ratio.", "columns": ["per cent of the modes", "their mean diffusivity in mm²/s", "per cent of the conductivity at 300 K", "their mean participation ratio at Γ", "per cent of the infrared intensity at Γ, by the Born charges of every cell"], "by_wavenumber_per_cm": {"0 to 100": [5.2, 0.889, 16.8, 0.42, 0.0], "100 to 200": [10.2, 0.703, 25.0, 0.44, 0.1], "200 to 300": [10.6, 0.58, 19.9, 0.44, 0.6], "300 to 400": [11.7, 0.482, 16.3, 0.46, 2.5], "400 to 500": [10.2, 0.359, 9.2, 0.44, 6.4], "500 to 600": [6.2, 0.269, 3.5, 0.35, 2.9], "600 to 700": [7.1, 0.28, 3.4, 0.27, 3.3], "700 to 800": [6.3, 0.29, 2.5, 0.32, 4.0], "800 to 900": [5.9, 0.177, 1.1, 0.25, 7.1], "900 to 1000": [5.5, 0.118, 0.5, 0.16, 11.2], "1000 to 1100": [6.5, 0.169, 0.7, 0.15, 21.3], "1100 to 1200": [5.4, 0.206, 0.5, 0.17, 13.2], "1200 to 1300": [3.2, 0.145, 0.2, 0.09, 7.7], "1300 to 1400": [3.0, 0.229, 0.2, 0.09, 10.6], "1400 to 1500": [2.1, 0.236, 0.1, 0.08, 6.1], "1500 to 1600": [0.4, 0.101, 0.0, 0.04, 1.5], "1800 to 1900": [0.1, 0.035, 0.0, 0.02, 0.4], "1900 to 2000": [0.1, 0.074, 0.0, 0.02, 0.4], "2000 to 2100": [0.1, 0.029, 0.0, 0.02, 0.6]}}, "dielectric_response": {"method": "Perturbation theory in r²SCAN+rVV10 by our DFT code, on a shifted 2×2×2 mesh, with the ions' part from the harmonic modes at Γ. One soft mode can dominate that part in a cell, so these are medians over every cell.", "known_error": "These weren't themselves checked against measurements. In 356 oxide cells both constants were a median 2% above those of a method in VASP, whose static constant erred by about 25% against measured oxides. That one was 1.6 to 1.8 times too high for five of nine films with much La or Zr, and only 0.4 to 0.6 of the four highest measured constants, those of Nb₂O₅, SrTa₂O₆, LaLuO₃ and a bismuth borate.", "electronic_dielectric_constant": 2.28, "static_dielectric_constant": 3.97, "mean_born_charges_e": {"B": 2.14, "N": -1.88, "O": -1.62, "Si": 3.2}}, "notes_on_the_results": {"caution": ["In these cells, as last relaxed in r²SCAN+rVV10 by our DFT code, boron has only two neighbours within 2 Å at 4 of 75 sites. The learned potential's fast quench often leaves such atoms, which a real glass needn't have. In r²SCAN+rVV10, cells with them typically have a harmonic mode at 1,800 to 2,100 cm⁻¹, which cells without them lack."]}, "run_times": ["r²SCAN+rVV10 relaxation, perturbation theory with a field and Allen–Feldman sums in our DFT code, 6 runs (98 to 103 atoms): 335 to 625 s each on 16 vCPUs (AMD EPYC)."]}